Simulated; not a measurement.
{"formula": "CuAlS2", "space_group": "I-42d", "property": "point defect", "of": {"defect": "F on S's site"}, "method": {"name": "HSE06 supercell at one k-point, with the atoms held where r²SCAN left them after a search in PBEsol, and corrected for its size", "program": "VASP 6.6.1, with our DFT code for the band gap and the permittivities, and pydefect 0.10.1 for the correction", "known_error": "Twenty donors' levels were 0.13 eV from measured ones on average, but the eight deeper than 0.1 eV were 0.3 off and the worst 1.2."}, "notes": ["Charges from +1 to −1 were calculated, in a supercell of 48 atoms whose images lie 9.9 Å apart. There, at one mean-value k-point, away from Γ, VASP relaxed nine defect structures with PBEsol, and then, with r²SCAN, the best at each charge that the defect held. A relaxation stops, often at its first step in the second functional, once it is predicted to gain under 4 meV more in the first or 8 meV in the second, and that gain is counted. One that runs out of steps may have up to 50 meV left. The size correction (after Kumagai and Oba) uses a static permittivity of 7.8 to 8.1 by axis.", "Only the nearest neighbours are listed, so longer bonds may be left out.", "The remaining notes are on the crystal's structure and ground state.", "r²SCAN puts Cu's and Ag's filled d levels too high, so such a compound's gap is typically 0.6 to 1.1 eV too narrow, and can close."], "caution": "Some of these results are doubtful; see the notes after them.", "structure": {"cell": {"a": 5.294, "c": 10.478}, "sites": [["Cu", "4a", 0, 0, 0], ["Al", "4b", 0, 0, 0.5], ["S", "8d", 0.2568, 0.25, 0.125]], "relaxed_in": "r²SCAN", "starting_structure": "a measured one from the Crystallography Open Database"}, "values": {"host_band_gap_eV": 3.16, "stable_charges": [1, -1], "transition_levels": [{"charges": "+1/-1", "above_valence_band_eV": 2.14, "below_conduction_band_eV": 1.02}]}, "ground_state": {"method": "r²SCAN", "program": "our DFT code", "energy_above_hull_meV_per_atom": 0, "magnetic_order": "none"}, "notes_on_the_results": {"notes": ["VASP then ran HSE06 on four of the defect's structures and on the perfect cell, with the atoms held. Those are the states that were stable in r²SCAN or might become so, and the hybrid hasn't tested any other charge. The valence-band top is the perfect cell's highest level, moved by r²SCAN's step from its k-point to the true top, and the gap of 3.2 eV is HSE06's by our DFT code.", "As the Fermi level rises through the gap, the defect's charge goes from +1 to −1. (+1/−1) lies 2.14 eV above the valence-band top and 1.02 eV below the conduction-band bottom. It takes more than one electron at once (negative U), and there the charge 0 lies 0.33 eV higher.", "Counting from the valence-band top, the study from r²SCAN's energies, in the same gap, has (+1/−1) at 2.16 eV.", "At a charge of +1, it has 2 Al at 1.85 Å, where S had 2 Al at 2.26 Å and 2 Cu at 2.31 Å, and lies 0.8 Å off the site. At a charge of −1, it has 1 Al at 1.70 Å and 1 Cu at 2.36 Å, where S had 2 Al at 2.26 Å and 2 Cu at 2.31 Å, and lies 1.1 Å off the site, and one Cu atom has moved 1.0 Å off its site.", "HSE06 often makes so wide a gap too narrow, by a few tenths of an eV or, in the widest, by over 2 eV, so levels may lie further from one edge or both than is given, and one just inside the true gap may be missed."]}, "run_times": {"this_property": ["Our DFT code, r²SCAN single point (8 atoms, 75 k-points): 2 s on 4 vCPUs (AMD EPYC).", "Our DFT code, HSE06 single point with band energies (8 atoms, 75 k-points, bands at 2 k-points): 17 s on 16 vCPUs (AMD EPYC).", "Our DFT code, r²SCAN single point with band energies (8 atoms, 147 k-points, bands at 4 k-points): 3 s on 4 vCPUs (AMD EPYC).", "Our DFT code, r²SCAN DFPT Γ-point phonons, permittivity and Born charges with their ground state (8 atoms, 5×5×5 k-mesh, 6×6×6 k-mesh for the field's response in a reduced basis): 66 s on 16 vCPUs (AMD EPYC).", "pydefect, finite-size charge corrections, 13 runs: 2 to 3 s each on 4 vCPUs (Intel Xeon), summing to 29 s.", "Its runs, timed or not, include those on the perfect crystal, and the semilocal search for the defect's structures."]}}